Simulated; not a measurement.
{"formula": "Ba2FeUO6", "space_group": "Fm-3m", "property": "orbital make-up of the electronic states", "method": {"name": "r²SCAN+U (U = 2.5 eV on Fe and 1 eV on uranium), with Löwdin's projections of the states", "program": "dft", "known_error": "We haven't tested it with a U on an f shell, and without a U another choice of orbitals often changes a share by 10 to 60% of itself, and typically moves a centre by 0.1 eV, or by 0.3 for an early metal's d and 0.7 for a metal's p."}, "notes": ["The DFT code projects the states on free atoms' orbitals, made orthogonal by Löwdin's method, and our own script averages over energy, so counts and shares are approximate.", "A shell's centre is the mean energy of the middle 80% of its filled states, over all its element's atoms, and its marks are the means around their 10% and 90% points. Its count includes its share of the bonds, so a formally empty shell has one too.", "What a shell has below the lowest energy that is counted, as in the 2s bands of N, O and F, is left out, so its count can be short.", "Energies are from the valence-band top, and states are counted down to −12 eV, or −17 for Ba 5p. A shell may have gaps between its marks, so its centre is a mean and needn't be a level. Weight in a distant band can pull a mark far out, and the centre too.", "The U lowers the filled states of the shell that it acts on and raises the empty ones, so these figures depend on its size.", "In reality the 5f states of U are much changed by spin–orbit coupling and by correlation, which are left out, so their figures are only a rough guide.", "The shares of the highest filled and the lowest empty state are means over any states that are degenerate with them. Those within 0.3 eV can differ, since a flatter band nearby can outweigh that state.", "The rest of the states lies in shells that aren't named, such as most elements' outer s, or in no orbital, as between the atoms. Most metals' empty p shells aren't projected on, so their neighbours' counts and shares take in part of that weight.", "The empty d shell of Ba is projected on for the shares, and not for the counts.", "The d shells of Ba and U are wide enough to take in part of the neighbours' states, so their weight in the filled states can be too high.", "These states are calculated without spin–orbit coupling, which would split Ba 5p.", "The remaining notes are on the crystal's structure and ground state.", "The ground state's moments on uranium are the spins alone, without the orbital moments that spin–orbit coupling brings. The real moments on uranium, and their order, may be quite different, or they may vanish.", "In our tests on oxides, the gap in r²SCAN with a U missed measured ones by 0.5 eV on average, and was about as often too wide as too narrow.", "With spin–orbit coupling a gap in r²SCAN+U is usually too narrow, so it needn't be nearer the real one than the gap without.", "r²SCAN+U can choose the wrong magnetic order, or give one to a crystal that really has none."], "caution": "The crystal's structure or ground state is in some doubt; see the notes after the results.", "structure": {"cell": {"a": 8.382}, "sites": [["Ba", "8c", 0.25, 0.25, 0.25], ["Fe", "4a", 0, 0, 0], ["U", "4b", 0.5, 0.5, 0.5], ["O", "24e", 0.2438, 0, 0]], "relaxed_in": "r²SCAN+U (U = 2.5 eV on Fe and 1 eV on uranium)", "starting_structure": "a measured one from the Crystallography Open Database"}, "values": {"filled_shells": {"Ba 5p": {"electrons_per_atom": 5.9, "centre_eV": -11.82, "lower_mark_eV": -12.1, "upper_mark_eV": -11.0}, "Fe 3d": {"electrons_per_atom": 5.6, "centre_eV": -6.37, "lower_mark_eV": -7.2, "upper_mark_eV": -2.6}, "U 6d": {"electrons_per_atom": 1.7, "centre_eV": -3.79, "lower_mark_eV": -6.5, "upper_mark_eV": -2.8}, "U 5f": {"electrons_per_atom": 2.7, "centre_eV": -1.56, "lower_mark_eV": -3.5, "upper_mark_eV": 0.0}, "O 2p": {"electrons_per_atom": 5.0, "centre_eV": -2.85, "lower_mark_eV": -4.7, "upper_mark_eV": -1.4}}, "shares_within_0.3_eV_of_the_valence_band_top_percent": {"U 5f": 99, "Ba 5d": 1, "the rest": 1}, "shares_within_0.3_eV_of_the_conduction_band_bottom_percent": {"Fe 3d": 84, "U 5f": 8, "O 2p": 4, "U 6d": 2, "Ba 5d": 2, "the rest": 1}, "shares_of_the_highest_filled_state_percent": {"U 5f": 98, "Ba 5d": 1, "the rest": 1}, "shares_of_the_lowest_empty_state_percent": {"Fe 3d": 86, "U 6d": 7, "Ba 5d": 4, "O 2p": 2, "the rest": 1}, "other_spins_edge_below_the_valence_band_top_eV": 1.13, "other_spins_edge_above_the_conduction_band_bottom_eV": 1.03, "top_and_bottom_have_opposite_spins": true}, "ground_state": {"method": "r²SCAN+U", "program": "dft", "energy_above_hull_meV_per_atom": 0, "magnetic_order": "ferromagnetic"}, "notes_on_the_results": {"notes": ["The highest energy at which Ba 5p holds most of the states is −11.57 eV, and the next band begins 4.15 eV above that.", "The remaining notes are on the crystal's structure and ground state.", "The electrons with a U may settle in several states, and this is the lowest that a search found in this cell."]}, "run_times": {"this_property": ["r²SCAN+U single point with density of states, 2 runs (10 atoms, 5×5×5 k-mesh, 12×12×12 k-mesh for the density of states, spin-polarised): 10 to 16 s each on 16 vCPUs (AMD EPYC).", "Of these, the runs added for the analysis of the shells (methods run: r²SCAN+U) used 4.3 vCPU-minutes.", "Of these, the runs added for the analysis of the band edges (methods run: r²SCAN+U) used 2.7 vCPU-minutes.", "A calculation may also rest on runs that weren't added for it."]}}